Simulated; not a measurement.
{"property": "binding of a point defect to a dislocation", "host": "BAs", "host_structure": "zinc-blende", "dislocation": "90° Shockley partial", "burgers_vector": "1/6⟨112⟩, 1.95 Å long", "line": "⟨110⟩", "glide_plane": "{111}", "core": "B core", "form": "glide set, with the double-period reconstruction", "defect": "B in place of As", "series": ["Substitutes for As, and its vacancy, at the 90° Shockley partial (B core; double period) in BAs, by defect", "B in place of As at the dislocations of BAs, by dislocation"], "definition": "The defect's energy in the perfect crystal less that at its best place found at the core, each over the same cell without it, so that a positive value means attraction. The defect is defined by the atoms added and removed, and may take any shape. The main value has the Fermi level at the middle of each method's own gap, and on each side the charge that HSE06 makes stable there, among those found. The cores' own bands keep their filling.", "cell": "A periodic cell of 576 atoms, 13.5 Å long along the line, has two straight dislocations of opposite sign, joined by a ribbon of intrinsic stacking fault. Each lies 17 Å from the nearest other, and the cell was strained to cancel its mean stress, except along the line. The two cores are chemically unlike, and can carry opposite charges, which shifts each one's electrostatic potential. One dislocation takes the defect.", "method": "Plane-wave PAW DFT in our DFT code, at 0 K, with no vibrations or spin–orbit coupling. Every run has a cutoff of 330 eV (the middle of its fade, and below the program's default for many elements), with our DFT code's larger frozen core for As, and Gaussian smearing of 0.01 eV. r²SCAN relaxed the structures, at its own lattice. The values in HSE06 and a dielectric-dependent r²SCAN hybrid (10.7% exact exchange, which is 1/ε∞ in r²SCAN) are single points on those. Each supercell's energy follows our DFT code's search for lower electronic states, magnetic ones included. The reference is a perfect supercell of 576 atoms with the same length along the line. Forces are under 0.02 eV/Å, at the k-point (¼, ¼, ¼). Charged cells have Kumagai and Oba's correction, with r²SCAN's static permittivity (a mean of 9.4), and the two cells are aligned by the potential at the atoms farthest from the cores. A charge counts only where our own test finds its carriers bound to the defect, and not spread through the cell or along a core. A carrier that only a hybrid's own relaxation would trap is missed.", "search": "At the core the learned potential PET-MAD made 65 relaxations, from unlike sites and from random leaps. At each charge of the main search another learned potential relaxed 45 starts. DFT relaxed 20 structures: the lowest of those and some sites picked for their strain or bonding, and at other charges its own lowest and some with a bond opened, and some for their likeness to the crystal's best. The perfect crystal was searched likewise, with 10 in DFT.", "known_errors": "This kind of calculation missed its small check against measurements. In Si, r²SCAN binds neutral O 44% and neutral B 90% more strongly than measured, and neutral Au 53% more weakly, though measurements average over sites. A weaker check of sites, mostly against images of nitride alloys, passed with 9 of 10: in eight cases in GaN, AlN and diamond (four from one experiment) r²SCAN puts the solute on the observed side of the core, as its size alone would, and in GaN it picks the dislocation that gathers more Al, but not the one that gathers more Mg. Binding energies in other hosts, and the charge levels, are unchecked. In 15 repeats, a cell with 1.8 times the atoms changed r²SCAN's binding by 0.025 eV (3%) on average, and by up to 0.08 eV (20%) for a charged dopant in GaAs. In 5, a longer line changed it by 0.016 eV (1%) on average. In 29 random cases, two searches from different seeds, one twice as wide and neither with exchanges of atoms, gave main values within 0.05 eV in 25. For a vacancy and an interstitial in SiC they differed by 0.6 and 0.7 eV (19 and 66%). In 6 cases the energy at some charge differed by over 0.1 eV, so the other charges and the levels are less sure. On 67 bindings in 14 semiconductors, r²SCAN in VASP differed by 0.024 eV (2%) on average, and at most by 0.18 eV (43%), for Cu in InP. That leaves out five in which VASP ended in another spin state, and those in which it gave no value. In 58 tests of r²SCAN, PBEsol and RPBE on small cells, these settings gave forces within 0.5% of those at 600 eV with the default cores.", "doubts": ["Some of these results are doubtful; see the notes after them."], "charge": {"at_the_core": 0, "in_the_perfect_crystal": -2}, "binding_energy_eV": {"r²SCAN": -0.03, "HSE06": 0.16, "dielectric-dependent r²SCAN hybrid": 0.05}, "by_charge": {"+2": {"r²SCAN at the core": "leaves holes in a band", "r²SCAN in the perfect crystal": "leaves holes in a band"}, "0": {"r²SCAN at the core": "3 B at 1.71–1.74 Å, 0.0 μB", "r²SCAN in the perfect crystal": "4 B at 1.78–1.96 Å, 0.0 μB", "binding_eV": {"r²SCAN": 0.88, "HSE06": 1.36}}, "−1": {"r²SCAN at the core": "4 B at 1.76–1.89 Å, 1.0 μB", "r²SCAN in the perfect crystal": "4 B at 1.79–1.91 Å, 1.0 μB"}, "−2": {"r²SCAN at the core": "4 B at 1.76–1.81 Å, 0.0 μB", "r²SCAN in the perfect crystal": "4 B at 1.81 Å, 0.0 μB"}}, "charge_levels": {"about": "Transitions between the charges that count, in eV above the perfect crystal's valence edge, so with no shallow, hydrogen-like ones. HSE06 has only the charges that r²SCAN makes stable, or nearly so, in or near its gap, at the core or in the crystal. The core's are given only within the window in which the clean core stays neutral, as judged by the clean array's bands and by opening a bond to trap two carriers.", "r²SCAN": {"crystal's_gap": 1.4, "in_the_perfect_crystal": {"0/−1": 0.14, "−1/−2": 0.35}, "window": [0.11, 0.54], "at_the_core": "none found", "binding_eV_with_the_Fermi_level_at_the_window's_ends": [0.88, 0.29]}, "HSE06": {"crystal's_gap": 1.84, "in_the_perfect_crystal": {"0/−1": 0.17, "−1/−2": 0.46}, "window": [0.13, 0.98], "at_the_core": "none found", "binding_eV_with_the_Fermi_level_at_the_window's_ends": [1.36, 0.04]}}, "by_place": {"about": "r²SCAN's binding at each unlike place that it relaxed, with the charge 0 there and in the perfect crystal. It leaves out 1 where the defect didn't hold that charge or the other dislocation changed, which may be lower.", "columns": ["x from the core's middle (Å)", "y", "the clean site's volume (% over the crystal's)", "nearest atoms", "binding (eV)"], "rows": [[0.0, 2.6, -1.4, "3 B at 1.71–1.74 Å", 0.88], [0.0, 2.6, -0.1, "3 B at 1.71–1.74 Å", 0.83], [0.8, -0.2, 5.2, "4 B + 1 As at 1.64–2.63 Å", 0.43], [2.0, 5.1, -4.8, "4 B at 1.74–1.98 Å", 0.29], [-2.8, 2.6, -2.9, "4 B at 1.71–2.65 Å", 0.28], [-2.0, -3.4, 8.6, "4 B at 1.77–1.97 Å", -0.79]]}, "structures_in_r²SCAN": {"about": "Of the main states. Atoms are given in Å from the guest, with z along the line, and at the core y normal to {111}. The crystal's nearest neighbours are 2.07 Å apart. A Löwdin charge depends on its basis, and suits only a comparison of the two places.", "clean_core": {"period_ang": 6.77, "in_6.77_ang_of_line": {"rings_of_3_4_5_or_7_atoms": {"5": 4, "7": 8}, "atoms_without_their_four_usual_neighbours": {"B bonded to 3 As and 1 B": 4}}, "shortest_and_longest_bonds_ang": {"B–As": [2.0, 2.22], "B–B": [1.79, 1.79]}, "least_and_greatest_bond_angle_deg": [91, 134]}, "at_the_core": {"ang_from_the_core's_middle": 2.6, "side": "the extra half-plane's (compressed)", "clean_site's_Voronoi_volume_percent_over_the_crystal's": -1.4, "clean_site's_neighbours": {"B": 4}, "nearest_atoms": "3 B at 1.71–1.74 Å", "ang_off_its_site": 0.5, "host_atoms_that_moved_over_0.3_bonds": 0, "Lowdin_charge_e": -0.07, "moment_added_to_the_cell_muB": 0.0, "atoms": ["B 0.00 0.00 0.00", "B 1.69 0.20 0.06", "B -0.83 0.24 1.50", "B -0.80 0.12 -1.54", "As -0.92 2.23 -1.65", "As 1.90 2.25 0.05", "As -0.95 2.28 1.70", "B -0.88 -2.77 -0.84", "As 2.69 -0.49 -1.61", "As -2.74 -0.49 -1.58", "As 0.05 -0.44 3.23", "As -2.73 -0.49 1.71", "As 2.75 -0.42 1.75", "As 0.05 -0.48 -3.44", "As -0.63 -3.19 1.30", "B -1.90 2.95 0.02", "B 0.97 2.96 -1.63", "B 0.97 2.96 1.74", "B 0.67 -2.41 2.69"]}, "in_the_perfect_crystal": {"nearest_atoms": "4 B at 1.81 Å", "ang_off_its_site": 0.0, "host_atoms_that_moved_over_0.3_bonds": 0, "Lowdin_charge_e": -0.34, "moment_added_to_the_cell_muB": 0.0, "charge_correction_eV": 0.36, "atoms": ["B 0.00 0.00 0.00", "B 0.00 -1.81 0.00", "B 1.71 0.60 0.00", "B -0.85 0.60 -1.48", "B -0.85 0.60 1.48", "As 0.95 -2.71 -1.65", "As 2.87 0.01 -1.65", "As 1.92 2.70 0.00", "As -1.91 -2.71 0.00", "As 2.87 0.01 1.65", "As 0.95 -2.71 1.65", "As -2.87 0.01 -1.67", "As -0.96 2.70 -1.67", "As -2.87 0.01 1.67", "As -0.96 2.70 1.67", "As -0.01 0.01 -3.32", "As -0.01 0.01 3.32"]}}, "notes_on_the_results": {"doubts": ["In r²SCAN the defect is hardly bound or is repelled, so the value is only that of the best place tried, 3 Å from the core's middle, and would tend to zero farther out.", "In r²SCAN the clean cell would itself take up charge at that Fermi level, so the neutral line isn't the true reference there."]}, "run_times": ["r²SCAN relaxation of the host alone in the dipole's cell, with a search for lower electronic states, in our DFT code (576 atoms): 20 s on one H100.", "a search of a defect's sites and shapes, with the learned potential PET-MAD, 2 runs (576 atoms): 296 to 319 s each on 16 vCPUs (AMD EPYC 9755).", "r²SCAN relaxation of the defect in the dipole's cell, with a search for lower electronic states, in our DFT code, 20 runs (576 atoms): 20 to 59 s each on one H100.", "relaxations with a learned potential, and not DFT, 8 runs (576 atoms): 4 to 9 s each on one shared H100.", "HSE06 single point of the defect in the dipole's cell, with a search for lower electronic states, in our DFT code, 2 runs (576 atoms): 34 to 36 s each on one H100.", "HSE06 single point of the host alone in the dipole's cell, with a search for lower electronic states, in our DFT code (576 atoms): 34 s on one H100.", "r²SCAN relaxation of carriers that the clean core traps, in the dipole's cell, with a search for lower electronic states, in our DFT code, 2 runs (576 atoms): 23 to 40 s each on one H100.", "dielectric-dependent r²SCAN hybrid single point of the defect in the dipole's cell, with a search for lower electronic states, in our DFT code (576 atoms): 44 s on one H100.", "dielectric-dependent r²SCAN hybrid single point of the host alone in the dipole's cell, with a search for lower electronic states, in our DFT code (576 atoms): 42 s on one H100.", "r²SCAN relaxation of the host alone in the perfect supercell, with a search for lower electronic states, in our DFT code (576 atoms): 20 s on one H100.", "r²SCAN relaxation of the defect in the perfect supercell, with a search for lower electronic states, in our DFT code, 10 runs (576 atoms): 21 to 43 s each on one H100.", "HSE06 single point of the defect in the perfect supercell, with a search for lower electronic states, in our DFT code, 3 runs (576 atoms): 41 to 52 s each on one H100.", "HSE06 single point of the host alone in the perfect supercell, with a search for lower electronic states, in our DFT code (576 atoms): 38 s on one H100.", "dielectric-dependent r²SCAN hybrid single point of the defect in the perfect supercell, with a search for lower electronic states, in our DFT code (576 atoms): 48 s on one H100.", "dielectric-dependent r²SCAN hybrid single point of the host alone in the perfect supercell, with a search for lower electronic states, in our DFT code (576 atoms): 47 s on one H100."]}